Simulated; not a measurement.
{"formula": "SnIrSe", "space_group": "P2_1/c", "property": "band gap", "method": {"name": "HSE06, without phonons or spin–orbit coupling, but for the values that name the coupling", "program": "dft", "known_error": "In our tests on nine compounds of Pd, Pt or Ir without moments, none an oxide, fluoride or chloride, HSE06 missed the measured gap by 0.3 eV on average, either way."}, "notes": ["In our tests on eight semiconductors of Ru or Ir, HSE06's gaps were 0.3 eV wider than measured on average, and r²SCAN's were the nearer in six.", "HSE06's band edges were sought on its k-mesh, at points where the ground state's bands lie at or near their edges, and where its own levels pointed to a narrower gap. So a place that symmetry doesn't fix is usually taken from those bands, and is only rough.", "The change that spin–orbit coupling makes to the gap is from HSE06 made self-consistent with it.", "Coordinates of k are in the reciprocal axes of the conventional cell."], "structure": {"cell": {"a": 6.439, "b": 6.377, "c": 6.473, "beta": 113.08}, "sites": [["Sn", "4e", 0.142, 0.1392, 0.3804], ["Ir", "4e", 0.2891, 0.5062, 0.3026], ["Se", "4e", 0.3486, 0.6306, 0.6852]], "relaxed_in": "r²SCAN", "starting_structure": "a calculated one from the Alexandria database"}, "values": {"band_gap_eV": 0.91, "gap_type": "indirect", "valence_top_at": "near k = (0.35, 0, 0.26)", "conduction_bottom_at": "Γ", "least_direct_gap_eV": 1.37, "least_direct_gap_at": "zone-boundary point k = (0.5, 0.5, −0.5)", "band_gap_with_spin_orbit_eV": 0.91, "least_direct_gap_with_spin_orbit_eV": 1.13}, "ground_state": {"method": "r²SCAN", "program": "dft", "energy_above_hull_meV_per_atom": 11, "band_gap_eV": 0.55, "band_gap_with_spin_orbit_eV": 0.55, "magnetic_order": "none"}, "run_times": {"this_property": ["HSE06 single point with band energies, 2 runs (12 atoms): 21 s (20 k-points, bands at 2 k-points) and 26 s (72 k-points, bands at 6 k-points) on 16 vCPUs.", "HSE06 single point (12 atoms, 72 k-points): 28 s on 16 vCPUs (AMD EPYC).", "HSE06+SOC single point with band energies (12 atoms, 20 k-points, bands at 2 k-points): 70 s on 32 vCPUs (AMD EPYC).", "Together these used 57 vCPU-minutes."]}}